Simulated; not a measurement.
{"formula": "CuSnSbO6", "space_group": "P4_2nm", "property": "altermagnetism and spin splitting", "method": {"name": "r²SCAN", "program": "dft", "known_error": "Its classing of a given order agreed with a second analysis for all 137 antiferromagnets in our tests, so it is as sure as the calculated order and structure."}, "notes": ["These values belong to the calculated collinear order, which may well not be the real one, and another order would have others.", "In the calculated order, spins are opposed in half of the Cu–Cu pairs at 4.65 Å and in half at 5.69 Å. The real crystal's pattern can be another.", "The values leave out spin–orbit coupling.", "The remaining notes are on the crystal's structure and ground state.", "r²SCAN can choose the wrong magnetic order, or give one to a crystal that really has none."], "caution": "The crystal's structure or ground state is in some doubt; see the notes after the results.", "structure": {"cell": {"a": 4.648, "c": 9.3}, "sites": [["Cu", "2a", 0, 0, 0], ["Sn", "2a", 0, 0, 0.3324], ["Sb", "2a", 0, 0, 0.6663], ["O", "4c", 0.1881, 0.1881, 0.8325], ["O", "4c", 0.1974, 0.1974, 0.5044], ["O", "4c", 0.1969, 0.1969, 0.1627]], "relaxed_in": "r²SCAN", "starting_structure": "a calculated one from the Alexandria database"}, "values": {"is_altermagnet": false, "largest_spin_moment_within_a_sphere_μB": 1.05, "best_other_order_less_best_altermagnet_meV_per_magnetic_atom": -53}, "ground_state": {"method": "r²SCAN", "program": "dft", "energy_above_hull_meV_per_atom": 28, "magnetic_order": "antiferromagnetic"}, "notes_on_the_results": {"notes": ["It isn't an altermagnet, since a translation takes one spin's atoms to the other's, which makes the two spins' bands the same at every k-point. Of the orders that were searched, the best altermagnet lies 53 meV per Cu higher. That compares the best order of each sort on the structure and k-points of the search's rougher runs, and so leaves out what each gains by relaxing.", "The remaining notes are on the crystal's structure and ground state.", "Without a U, the gap in r²SCAN of a compound with moments on an open d shell can be several times too narrow."]}}